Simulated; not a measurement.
{"material": "monolayer PtS₂ on Au(110)", "family": "contacts to monolayer semiconductors", "design": {"channel": "PtS2", "contact": "Au", "face": "(110)"}, "system": "monolayer PtS₂ on Au(110)", "channel": "PtS₂", "contact": "Au", "contact_structure": "fcc", "contact_face": "(110)", "method": "One unstrained sheet on a slab of the contact, relaxed in r²SCAN+rVV10 by our DFT code, with 0.1 eV of Gaussian smearing, from a structure that the learned potential PET-MAD had chosen and relaxed. The free sheet's HSE06 band edges, with spin–orbit shifts from r²SCAN in VASP, are placed by the electrostatic potential at the sheet's innermost atoms. The values are the cells' weighted mean.", "check_against_measurements": {"summary": "Against published spectra of 18 monolayers on clean conductors (such as those of Bruix et al.), hole barriers were 0.20 eV off (root mean square, and 0.64 at worst), and the change from one channel to another 0.13 eV off, while three monolayer transistors' electron barriers (Xing et al. and Liu et al.) were 0.16 to 0.63 eV under the calculated ones. The change from one contact to another is much less sure: in those spectra it was 0.23 eV off, no better than predicting no change (0.20), and in devices, mostly of thicker flakes that were calculated as one sheet, it was 0.34 eV off against 0.42, a gain that rests on one laboratory's series, with only 5 of 14 large calculated changes measured at half their size or more. One more measured contact gave no result, as its relaxation didn't settle. A later comparison, with one spectrum each of MoSSe, WSSe, PtTe₂, phosphorene, arsenene and PbI₂ (such as that of Sakano et al.), was worse: their hole barriers were 0.38 eV off (0.73 for phosphorene), and a change of channel 0.41 eV, against 0.73 for predicting none. Beyond those, only the dichalcogenides of Mo and W, PtSe₂, InSe and GaSe were compared. The other properties, the metallic compounds and most of the other contacts weren't.", "properties": {"electron barrier": {"bar": "missed, with an error of 0.23 eV in a change of contact in spectra, against 0.20 for predicting no change, though it met the bar in devices and, over all the spectra, for a change of channel", "least_change_taken_as_resolved": "0.45 eV"}, "hole barrier": {"bar": "missed, with an error of 0.23 eV in a change of contact in spectra, against 0.20 for predicting no change, though it met the bar in devices and, over all the spectra, for a change of channel", "least_change_taken_as_resolved": "0.45 eV"}}, "failed": {"a barrier's change between two contacts, against spectra": "an error in a change of 0.23 eV, against a bar of 0.40 and 0.20 for predicting no change, though it beat that against devices"}}, "limits": "This is an ideal, clean and static contact to an undoped sheet, unlike a metal that is evaporated straight onto one. The free sheet's edges are moved rigidly, which leaves out the contact's screening of the gap and the mixing of their states. Barriers read from transistors can be far lower. Only pure Fe, Co and Ni have spin, and no charge density wave is looked for, though a contact's free top layer can relax into one. The sheet can shift one thin slab's work function by up to about 0.3 eV.", "caution": "Some of these results are doubtful; see the notes after them.", "definitions": "The electron barrier is the sheet's conduction edge less the Fermi level, and the hole barrier the Fermi level less its valence edge. The spacing is between the two facing planes of atoms. The work of separation parts the two without letting either relax.", "free_sheet": {"structure": "1T", "lattice_A": [3.523, 3.523], "ionisation_energy_eV": 6.964, "electron_affinity_eV": 4.313}, "values": {"electron_barrier_eV": 0.835, "hole_barrier_eV": 1.815, "work_function_of_slab_underside_eV": 5.076, "vacuum_level_change_on_adding_sheet_eV": 0.0, "rigid_work_of_separation_J_per_m2": 0.882, "spacing_between_outer_planes_A": 2.338}, "cells": [{"contact_thickness": "6 planes", "contact_strains": [0.0384, -0.0322], "area_A2": 107.5, "weight": 0.5, "values": {"electron_barrier_eV": 0.783, "hole_barrier_eV": 1.868, "work_function_of_slab_underside_eV": 4.974, "vacuum_level_change_on_adding_sheet_eV": 0.043, "rigid_work_of_separation_J_per_m2": 0.909, "spacing_between_outer_planes_A": 2.332}, "largest_force_eV_per_A": 0.018, "structure_from_learned_potential": {"cell_A": [[-1.762, 9.154, 0.0], [-10.57, -6.103, 0.0], [0.0, 0.0, 26.101]], "symbols": ["Pt", "S", "S", "Pt", "S", "S", "Pt", "S", "S", "Pt", "S", "S", "Pt", "S", "S", "Pt", "S", "S", "Pt", "S", "S", "Pt", "S", "S", "Pt", "S", "S", "Pt", "S", "S", "Au", "Au", "Au", "Au", "Au", "Au", "Au", "Au", "Au", "Au", "Au", "Au", "Au", "Au", "Au", "Au", "Au", "Au", "Au", "Au", "Au", "Au", "Au", "Au", "Au", "Au", "Au", "Au", "Au", "Au", "Au", "Au", "Au", "Au", "Au", "Au", "Au", "Au", "Au", "Au", "Au", "Au", "Au", "Au", "Au", "Au", "Au", "Au", "Au", "Au", "Au", "Au", "Au", "Au"], "positions_A": [[-14.024, 0.001, 17.784], [-14.018, 2.024, 19.056], [-12.298, 1.002, 16.512], [-15.77, 3.066, 17.822], [-15.764, 5.113, 19.052], [-14.014, 4.058, 16.526], [-10.482, 0.003, 17.71], [-10.494, 2.017, 19.013], [-8.684, 1.071, 16.504], [-12.263, 3.055, 17.784], [-12.255, 5.079, 19.046], [-10.5, 4.088, 16.546], [-13.989, 6.091, 17.766], [-13.978, 8.145, 18.999], [-12.211, 7.075, 16.488], [-8.738, 3.078, 17.806], [-8.752, 5.103, 19.101], [-6.994, 4.144, 16.592], [-10.48, 6.112, 17.808], [-10.488, 8.187, 19.006], [-8.713, 7.14, 16.549], [-5.192, 3.072, 17.777], [-5.196, 5.09, 19.077], [-3.43, 4.062, 16.558], [-6.987, 6.138, 17.864], [-6.99, 8.185, 19.09], [-5.272, 7.147, 16.57], [-8.709, 9.178, 17.764], [-8.71, 11.214, 19.041], [-6.904, 10.2, 16.54], [-2.481, 6.548, 14.165], [-7.406, 4.653, 14.216], [-3.347, 3.804, 14.167], [-8.237, 1.935, 14.156], [-4.187, 1.038, 14.209], [-0.012, 0.095, 14.105], [-8.987, -0.74, 14.106], [-4.842, -1.741, 14.217], [-9.822, -3.363, 14.154], [-2.474, -0.812, 12.857], [-7.271, -2.595, 12.892], [-4.972, 5.618, 12.805], [-9.868, 3.908, 12.872], [-5.788, 2.867, 12.785], [-1.741, 1.893, 12.855], [-10.658, 1.206, 12.8], [-6.533, 0.111, 12.825], [-0.902, 4.593, 12.809], [-4.11, 1.017, 11.294], [-9.004, -0.678, 11.294], [-4.893, -1.695, 11.294], [-9.787, -3.39, 11.294], [-7.438, 4.746, 11.294], [-3.328, 3.729, 11.294], [-10.57, -6.102, 11.294], [-8.221, 2.034, 11.294], [-2.545, 6.442, 11.294], [-5.774, 2.882, 9.863], [-10.668, 1.187, 9.863], [-6.557, 0.17, 9.863], [-11.451, -1.526, 9.863], [-7.34, -2.543, 9.863], [-4.991, 5.594, 9.863], [-1.664, 1.865, 9.863], [-9.885, 3.899, 9.863], [-2.447, -0.848, 9.863], [-7.438, 4.746, 8.265], [0.0, 0.0, 8.265], [-8.221, 2.034, 8.265], [-2.545, 6.442, 8.265], [-9.004, -0.678, 8.265], [-4.893, -1.695, 8.265], [-3.328, 3.729, 8.265], [-9.787, -3.39, 8.265], [-4.11, 1.017, 8.265], [-7.34, -2.543, 7.0], [-1.664, 1.865, 7.0], [-9.885, 3.899, 7.0], [-2.447, -0.848, 7.0], [-10.668, 1.187, 7.0], [-6.557, 0.17, 7.0], [-4.991, 5.594, 7.0], [-11.451, -1.526, 7.0], [-5.774, 2.882, 7.0]]}, "structure_after_dft": {"cell_A": [[-1.762, 9.154, 0.0], [-10.57, -6.103, 0.0], [0.0, 0.0, 26.101]], "symbols": ["Pt", "S", "S", "Pt", "S", "S", "Pt", "S", "S", "Pt", "S", "S", "Pt", "S", "S", "Pt", "S", "S", "Pt", "S", "S", "Pt", "S", "S", "Pt", "S", "S", "Pt", "S", "S", "Au", "Au", "Au", "Au", "Au", "Au", "Au", "Au", "Au", "Au", "Au", "Au", "Au", "Au", "Au", "Au", "Au", "Au", "Au", "Au", "Au", "Au", "Au", "Au", "Au", "Au", "Au", "Au", "Au", "Au", "Au", "Au", "Au", "Au", "Au", "Au", "Au", "Au", "Au", "Au", "Au", "Au", "Au", "Au", "Au", "Au", "Au", "Au", "Au", "Au", "Au", "Au", "Au", "Au"], "positions_A": [[-14.012, 0.0, 17.718], [-14.012, 2.029, 18.965], [-12.285, 0.984, 16.433], [-15.768, 3.058, 17.727], [-15.76, 5.09, 18.971], [-14.004, 4.05, 16.437], [-10.479, -0.003, 17.648], [-10.489, 2.017, 18.942], [-8.683, 1.062, 16.411], [-12.251, 3.048, 17.706], [-12.247, 5.075, 18.959], [-10.484, 4.075, 16.467], [-13.989, 6.086, 17.693], [-13.962, 8.124, 18.936], [-12.211, 7.067, 16.394], [-8.73, 3.069, 17.734], [-8.742, 5.107, 19.005], [-6.986, 4.132, 16.5], [-10.475, 6.109, 17.719], [-10.487, 8.167, 18.925], [-8.706, 7.137, 16.453], [-5.191, 3.067, 17.713], [-5.19, 5.098, 18.995], [-3.428, 4.055, 16.48], [-6.974, 6.13, 17.771], [-6.984, 8.178, 18.992], [-5.264, 7.139, 16.463], [-8.71, 9.172, 17.684], [-8.706, 11.194, 18.963], [-6.907, 10.202, 16.441], [-2.489, 6.548, 14.101], [-7.4, 4.683, 14.14], [-3.341, 3.794, 14.103], [-8.201, 1.959, 14.093], [-4.153, 1.032, 14.146], [-0.014, 0.106, 14.089], [-8.984, -0.718, 14.074], [-4.857, -1.721, 14.178], [-9.833, -3.344, 14.118], [-2.462, -0.81, 12.841], [-7.29, -2.586, 12.88], [-4.98, 5.623, 12.825], [-9.877, 3.914, 12.88], [-5.78, 2.866, 12.802], [-1.723, 1.902, 12.84], [-10.649, 1.226, 12.822], [-6.525, 0.11, 12.818], [-0.896, 4.618, 12.82], [-4.11, 1.017, 11.303], [-9.004, -0.678, 11.303], [-4.893, -1.695, 11.303], [-9.787, -3.39, 11.303], [-7.438, 4.746, 11.303], [-3.328, 3.729, 11.303], [-10.57, -6.102, 11.303], [-8.221, 2.034, 11.303], [-2.545, 6.442, 11.303], [-5.774, 2.882, 9.934], [-10.668, 1.187, 9.934], [-6.557, 0.17, 9.934], [-11.451, -1.526, 9.934], [-7.34, -2.543, 9.934], [-4.991, 5.594, 9.934], [-1.664, 1.865, 9.934], [-9.885, 3.899, 9.934], [-2.447, -0.848, 9.934], [-7.438, 4.746, 8.368], [0.0, 0.0, 8.368], [-8.221, 2.034, 8.368], [-2.545, 6.442, 8.368], [-9.004, -0.678, 8.368], [-4.893, -1.695, 8.368], [-3.328, 3.729, 8.368], [-9.787, -3.39, 8.368], [-4.11, 1.017, 8.368], [-7.34, -2.543, 7.117], [-1.664, 1.865, 7.117], [-9.885, 3.899, 7.117], [-2.447, -0.848, 7.117], [-10.668, 1.187, 7.117], [-6.557, 0.17, 7.117], [-4.991, 5.594, 7.117], [-11.451, -1.526, 7.117], [-5.774, 2.882, 7.117]]}}, {"contact_thickness": "7 planes", "contact_strains": [0.0384, -0.0322], "area_A2": 107.5, "weight": 0.5, "values": {"electron_barrier_eV": 0.888, "hole_barrier_eV": 1.763, "work_function_of_slab_underside_eV": 5.178, "vacuum_level_change_on_adding_sheet_eV": -0.042, "rigid_work_of_separation_J_per_m2": 0.855, "spacing_between_outer_planes_A": 2.343}, "largest_force_eV_per_A": 0.012, "structure_from_learned_potential": {"cell_A": [[-1.762, 9.154, 0.0], [-10.57, -6.103, 0.0], [0.0, 0.0, 27.546]], "symbols": ["Pt", "S", "S", "Pt", "S", "S", "Pt", "S", "S", "Pt", "S", "S", "Pt", "S", "S", "Pt", "S", "S", "Pt", "S", "S", "Pt", "S", "S", "Pt", "S", "S", "Pt", "S", "S", "Au", "Au", "Au", "Au", "Au", "Au", "Au", "Au", "Au", "Au", "Au", "Au", "Au", "Au", "Au", "Au", "Au", "Au", "Au", "Au", "Au", "Au", "Au", "Au", "Au", "Au", "Au", "Au", "Au", "Au", "Au", "Au", "Au", "Au", "Au", "Au", "Au", "Au", "Au", "Au", "Au", "Au", "Au", "Au", "Au", "Au", "Au", "Au", "Au", "Au", "Au", "Au", "Au", "Au", "Au", "Au", "Au", "Au", "Au", "Au", "Au", "Au", "Au"], "positions_A": [[-10.666, 4.627, 19.258], [-10.66, 6.678, 20.49], [-8.898, 5.614, 17.97], [-12.428, 7.691, 19.225], [-12.435, 9.704, 20.532], [-10.67, 8.689, 18.012], [-7.158, 4.618, 19.243], [-7.147, 6.651, 20.488], [-5.395, 5.641, 17.994], [-8.888, 7.655, 19.204], [-8.874, 9.7, 20.45], [-7.113, 8.63, 17.933], [-10.69, 10.722, 19.249], [-10.686, 12.747, 20.515], [-8.972, 11.729, 17.968], [-5.372, 7.672, 19.24], [-5.381, 9.749, 20.438], [-3.592, 8.705, 17.982], [-7.148, 10.722, 19.155], [-7.158, 12.727, 20.469], [-5.359, 11.789, 17.946], [-1.881, 7.703, 19.311], [-1.885, 9.756, 20.526], [-0.155, 8.705, 18.016], [-3.607, 10.745, 19.197], [-3.611, 12.773, 20.487], [-1.803, 11.771, 17.989], [-5.404, 13.795, 19.262], [-5.415, 15.824, 20.546], [-3.671, 14.866, 18.033], [-2.497, 6.332, 15.669], [-7.487, 4.859, 15.599], [-3.334, 3.639, 15.606], [-8.143, 2.136, 15.634], [-4.094, 0.98, 15.559], [0.022, -0.074, 15.648], [-9.003, -0.623, 15.62], [-4.936, -1.643, 15.609], [-9.865, -3.406, 15.645], [-2.394, -0.911, 14.342], [-7.411, -2.524, 14.277], [-4.992, 5.602, 14.356], [-9.91, 3.911, 14.315], [-5.774, 2.92, 14.264], [-1.65, 1.806, 14.255], [-10.635, 1.199, 14.273], [-6.575, 0.197, 14.241], [-0.878, 4.56, 14.231], [-4.11, 1.017, 12.774], [-9.004, -0.678, 12.774], [-4.893, -1.695, 12.774], [-9.787, -3.39, 12.774], [-7.438, 4.746, 12.774], [-3.328, 3.729, 12.774], [-10.57, -6.102, 12.774], [-8.221, 2.034, 12.774], [-2.545, 6.442, 12.774], [-5.774, 2.882, 11.265], [-10.668, 1.187, 11.265], [-6.557, 0.17, 11.265], [-11.451, -1.526, 11.265], [-7.34, -2.543, 11.265], [-4.991, 5.594, 11.265], [-1.664, 1.865, 11.265], [-9.885, 3.899, 11.265], [-2.447, -0.848, 11.265], [-7.438, 4.746, 9.862], [0.0, 0.0, 9.862], [-8.221, 2.034, 9.862], [-2.545, 6.442, 9.862], [-9.004, -0.678, 9.862], [-4.893, -1.695, 9.862], [-3.328, 3.729, 9.862], [-9.787, -3.39, 9.862], [-4.11, 1.017, 9.862], [-7.34, -2.543, 8.234], [-1.664, 1.865, 8.234], [-9.885, 3.899, 8.234], [-2.447, -0.848, 8.234], [-10.668, 1.187, 8.234], [-6.557, 0.17, 8.234], [-4.991, 5.594, 8.234], [-11.451, -1.526, 8.234], [-5.774, 2.882, 8.234], [-9.004, -0.678, 7.0], [-3.328, 3.729, 7.0], [-9.787, -3.39, 7.0], [-4.11, 1.017, 7.0], [-10.57, -6.102, 7.0], [-8.221, 2.034, 7.0], [-4.893, -1.695, 7.0], [-2.545, 6.442, 7.0], [-7.438, 4.746, 7.0]]}, "structure_after_dft": {"cell_A": [[-1.762, 9.154, 0.0], [-10.57, -6.103, 0.0], [0.0, 0.0, 27.546]], "symbols": ["Pt", "S", "S", "Pt", "S", "S", "Pt", "S", "S", "Pt", "S", "S", "Pt", "S", "S", "Pt", "S", "S", "Pt", "S", "S", "Pt", "S", "S", "Pt", "S", "S", "Pt", "S", "S", "Au", "Au", "Au", "Au", "Au", "Au", "Au", "Au", "Au", "Au", "Au", "Au", "Au", "Au", "Au", "Au", "Au", "Au", "Au", "Au", "Au", "Au", "Au", "Au", "Au", "Au", "Au", "Au", "Au", "Au", "Au", "Au", "Au", "Au", "Au", "Au", "Au", "Au", "Au", "Au", "Au", "Au", "Au", "Au", "Au", "Au", "Au", "Au", "Au", "Au", "Au", "Au", "Au", "Au", "Au", "Au", "Au", "Au", "Au", "Au", "Au", "Au", "Au"], "positions_A": [[-10.667, 4.625, 19.191], [-10.654, 6.65, 20.445], [-8.899, 5.615, 17.9], [-12.425, 7.689, 19.192], [-12.429, 9.722, 20.467], [-10.669, 8.683, 17.958], [-7.15, 4.618, 19.175], [-7.142, 6.646, 20.428], [-5.378, 5.643, 17.938], [-8.889, 7.655, 19.162], [-8.867, 9.695, 20.409], [-7.123, 8.632, 17.872], [-10.677, 10.726, 19.193], [-10.675, 12.756, 20.436], [-8.948, 11.716, 17.903], [-5.373, 7.679, 19.18], [-5.377, 9.732, 20.396], [-3.595, 8.71, 17.915], [-7.145, 10.718, 19.124], [-7.156, 12.745, 20.414], [-5.357, 11.785, 17.887], [-1.872, 7.702, 19.237], [-1.882, 9.746, 20.46], [-0.149, 8.704, 17.931], [-3.612, 10.745, 19.153], [-3.611, 12.766, 20.438], [-1.815, 11.779, 17.923], [-5.394, 13.794, 19.21], [-5.406, 15.839, 20.472], [-3.652, 14.857, 17.961], [-2.52, 6.367, 15.608], [-7.481, 4.858, 15.573], [-3.313, 3.664, 15.551], [-8.167, 2.136, 15.574], [-4.082, 0.988, 15.526], [0.023, -0.054, 15.624], [-8.998, -0.631, 15.561], [-4.916, -1.653, 15.575], [-9.822, -3.404, 15.586], [-2.401, -0.895, 14.294], [-7.387, -2.514, 14.244], [-4.994, 5.603, 14.308], [-9.9, 3.912, 14.259], [-5.77, 2.926, 14.255], [-1.64, 1.81, 14.235], [-10.649, 1.2, 14.254], [-6.561, 0.211, 14.244], [-0.878, 4.562, 14.235], [-4.11, 1.017, 12.765], [-9.004, -0.678, 12.765], [-4.893, -1.695, 12.765], [-9.787, -3.39, 12.765], [-7.438, 4.746, 12.765], [-3.328, 3.729, 12.765], [-10.57, -6.102, 12.765], [-8.221, 2.034, 12.765], [-2.545, 6.442, 12.765], [-5.774, 2.882, 11.297], [-10.668, 1.187, 11.297], [-6.557, 0.17, 11.297], [-11.451, -1.526, 11.297], [-7.34, -2.543, 11.297], [-4.991, 5.594, 11.297], [-1.664, 1.865, 11.297], [-9.885, 3.899, 11.297], [-2.447, -0.848, 11.297], [-7.438, 4.746, 9.922], [0.0, 0.0, 9.922], [-8.221, 2.034, 9.922], [-2.545, 6.442, 9.922], [-9.004, -0.678, 9.922], [-4.893, -1.695, 9.922], [-3.328, 3.729, 9.922], [-9.787, -3.39, 9.922], [-4.11, 1.017, 9.922], [-7.34, -2.543, 8.317], [-1.664, 1.865, 8.317], [-9.885, 3.899, 8.317], [-2.447, -0.848, 8.317], [-10.668, 1.187, 8.317], [-6.557, 0.17, 8.317], [-4.991, 5.594, 8.317], [-11.451, -1.526, 8.317], [-5.774, 2.882, 8.317], [-9.004, -0.678, 7.094], [-3.328, 3.729, 7.094], [-9.787, -3.39, 7.094], [-4.11, 1.017, 7.094], [-10.57, -6.102, 7.094], [-8.221, 2.034, 7.094], [-4.893, -1.695, 7.094], [-2.545, 6.442, 7.094], [-7.438, 4.746, 7.094]]}}], "notes_on_the_results": {"known_limit": "For monolayer PtS₂ on Au(110), the barriers depend on where in the sheet its HSE06 edges are lined up. If r²SCAN+rVV10's potential is read at the face that is away from the contact, in place of the innermost atoms, the electron barrier is about 0.12 eV lower, and the hole barrier as much higher, which is 5% of the sheet's gap. Which reading is the better is untested here, so that is an uncertainty, and not a correction. Both come from the same runs of our DFT code, and differ because the contact doesn't shift the potential evenly through the sheet.", "notes": ["some of the sheet's atoms lie about a bond's length from the contact's, so mixed states may lie in its gap"]}, "run_times": ["starting structure from the learned potential PET-MAD, 2 runs (84 to 93 atoms): 57 to 58 s each on 16 vCPUs (AMD EPYC).", "r²SCAN+rVV10 relaxation in our DFT code, 2 runs (84 to 93 atoms): 622 to 746 s each on 16 vCPUs (Intel Xeon).", "r²SCAN+rVV10 single point in our DFT code, 2 runs (84 to 93 atoms): 162 to 167 s each on 60 vCPUs (AMD EPYC).", "r²SCAN+rVV10 single points on the whole and its two parts in our DFT code (84 atoms): 159 s on 16 vCPUs (AMD EPYC).", "r²SCAN+rVV10 single points on the whole and its two parts in our DFT code (93 atoms): 385 s on 16 vCPUs (AMD EPYC)."]}